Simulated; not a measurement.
{"formula": "WNi9Sn2", "space_group": "P4/mmm", "property": "relaxed structure and formation energy", "method": {"name": "r²SCAN", "program": "dft", "known_error": "On alloys and other crystals with few anions or none in our tests, it missed measured formation enthalpies by 0.05 eV per atom and volumes by 1.5% on average. Its competing phases and elements may have used any of our builds. Put on one zero, their energies agreed within 0.13 meV per atom in nine of ten, but about one magnetic run in fifty ended in another state."}, "notes": ["A learned potential took the relaxation's first steps, and DFT finished it. No distortion of lower symmetry was looked for, except any that an order of spins or orbitals brings, so the crystal may be unstable against one.", "The values with spin–orbit coupling rest on a further run, with no atom moved. All the others leave it out.", "The hull is built from a list of measured and predicted phases of these elements, in the same method. Most of those were relaxed by a learned potential and then loosely by DFT, which in a few left the potential's cell as it was.", "In our tests the cohesive energies of 22 transition metals missed by 0.4 eV per atom on average, and a compound carries its elements' errors in proportion.", "The states at the Fermi level are averaged over about 0.1 eV.", "A label such as Ni1 counts that element's sites, in the structure's order.", "The formation energy is relative to bcc W, ferromagnetic fcc Ni and grey Sn.", "Our list of phases has no other structure of this formula, so none was compared.", "r²SCAN puts grey tin, the reference for Sn, about 0.1 eV per atom too far below white tin, the metal (against the real difference in Mehl et al., arXiv:2010.07168). So a metal's formation energy can be about 0.1 eV too high for each Sn atom, as our fit to measured intermetallics also finds, with a wide scatter. That changes its energy above the hull only where elemental Sn is a competing phase."], "values": {"formation_energy_eV_per_atom": -0.082, "energy_above_hull_meV_per_atom": 33, "cohesive_energy_eV_per_atom": 4.78, "band_gap_eV": 0.0, "states_at_fermi_level_per_eV_per_atom": 0.91, "unenhanced_sommerfeld_coefficient_mJ_per_K2_per_mol_of_atoms": 2.14, "density_g_per_cm3": 10.72, "volume_Å3_per_atom": 12.25, "magnetic_order": "none", "formation_energy_with_spin_orbit_eV_per_atom": -0.081, "band_gap_with_spin_orbit_eV": 0.0, "states_at_fermi_level_with_spin_orbit_per_eV_per_atom": 0.83, "dimensions_of_bonding": 3, "is_polar": false, "nearest_neighbours_Å": {"Ni–Ni": 2.5, "W–Ni": 2.5, "Ni–Sn": 2.59}, "neighbours": {"W": "12 Ni (8 at 2.50 and 4 at 2.59 Å) [cuboctahedron]", "Ni1": "8 Ni at 2.50 Å and 4 W at 2.59 Å [cuboctahedron]", "Ni2": "8 Ni (4 at 2.59 and 4 at 2.64 Å) and 4 Sn at 2.59 Å [cuboctahedron]", "Ni3": "4 Sn at 2.59 Å and 8 Ni (4 at 2.62 and 4 at 2.64 Å) [cuboctahedron]", "Ni4": "2 W at 2.50 Å, 8 Ni (2 at 2.50, 4 at 2.59 and 2 at 2.62 Å) and 2 Sn at 2.67 Å [cuboctahedron]", "Sn": "12 Ni (8 at 2.59 and 4 at 2.67 Å) [cuboctahedron]"}, "shortest_distances_of_other_pairs_Å": {"W–Sn": 3.66, "W–W": 3.66, "Sn–Sn": 3.66}, "lowest_mixture_of_other_formulas": [{"formula": "Ni3Sn2", "space_group": "Pnma", "share_of_atoms": 0.417, "formation_energy_eV_per_atom": -0.215, "structure_is_from": "the Materials Project"}, {"formula": "WNi4", "space_group": "I4/m", "share_of_atoms": 0.417, "formation_energy_eV_per_atom": -0.061, "structure_is_from": "the Materials Project"}, {"formula": "Ni", "share_of_atoms": 0.167}], "energy_above_that_mixture_meV_per_atom": 33}, "structure": {"cell": {"a": 3.659, "c": 10.982}, "sites": [["W", "1a", 0, 0, 0], ["Ni", "1c", 0.5, 0.5, 0], ["Ni", "2e", 0, 0.5, 0.5], ["Ni", "2h", 0.5, 0.5, 0.3272], ["Ni", "4i", 0, 0.5, 0.1558], ["Sn", "2g", 0, 0, 0.3328]], "relaxed_in": "r²SCAN", "before_relaxation": {"source": "a calculated one from the Alexandria database", "space_group": "P4/mmm", "cell": {"a": 3.701, "c": 11.111}, "sites": [["W", "1a", 0, 0, 0], ["Ni", "1c", 0.5, 0.5, 0], ["Ni", "2e", 0, 0.5, 0.5], ["Ni", "2h", 0.5, 0.5, 0.3266], ["Ni", "4i", 0, 0.5, 0.1554], ["Sn", "2g", 0, 0, 0.333]]}}, "notes_on_the_results": {"notes": ["No lower state came from starting with parallel or opposed spins."]}, "run_times": {"relaxation_and_ground_state": ["The learned potential PET-OMat, first guess at the structure, which DFT may not use (12 atoms): 9 s on 4 vCPUs (AMD EPYC).", "r²SCAN single point, 17 runs (12 atoms): from 17 s (256 k-points, light settings) to 75 s (256 k-points, spin-polarised, light settings) on 4 vCPUs (Intel Xeon), summing to 12 min.", "r²SCAN single point, 3 runs (24 atoms, 128 k-points, spin-polarised, light settings): 18 to 94 s each on 16 vCPUs, summing to 3.0 min.", "r²SCAN relaxation (12 atoms, 256 k-points, 5 steps): 13 s on 16 vCPUs (Intel Xeon).", "r²SCAN single point with band energies (12 atoms, 288 k-points, bands at 149 k-points): 9 s on 16 vCPUs (AMD EPYC).", "r²SCAN single point with density of states (12 atoms, 128 k-points, 1,024-point k-mesh for the density of states): 32 s on 4 vCPUs (Intel Xeon).", "r²SCAN+SOC single point with density of states (12 atoms, 128 k-points, 1,024-point k-mesh for the density of states): 24 s on 16 vCPUs (AMD EPYC).", "Together these used 1.8 vCPU-hours."]}}